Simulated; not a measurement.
{"formula": "LaY2Au6", "space_group": "Immm", "property": "optical response and colour of a metal", "method": {"name": "r²SCAN", "program": "dft", "known_error": "In our tests on 21 metals, its reflectance near 633 nm missed the measured one by 4 percentage points in the median, but by 19 to 28 in copper, TiN and AuAl₂, and in an earlier test by 38 in VN."}, "notes": ["The spectrum is that of independent particles, without local fields or spin–orbit coupling. The free electrons' damping isn't calculated, but taken as 0.1 eV. The transitions between bands are smeared by 0.1 eV, and their lifetimes, which would smooth peaks and dips, are left out.", "A reflectance is a flat surface's at normal incidence, and the colour is that of its mirror reflection in daylight. They and ε are means over polarisations. The film is free-standing and has that mean ε, and the sunlight is AM1.5G. The sphere is far smaller than the wavelength, and a value for a range is a mean over photon energy.", "r²SCAN puts the filled d bands of Au too high, so any transitions from them begin too low, in a true metal by some tenths of an eV. r²SCAN misplaces the f levels of La, so the transitions from or to them are unreliable.", "The lowest plasmon is taken as the first energy at which ε₁ rises through zero with an ε₂ under 2, or under 5 if that zero is sharp. The strongest peak of energy loss can lie far higher. Over 8 eV ε₁ often grazes zero, so the plasmon can be many eV wide, and another zero could have counted. Its energy hasn't been tested against measurement."], "structure": {"cell": {"a": 3.766, "b": 7.542, "c": 14.599}, "sites": [["La", "2a", 0, 0, 0], ["Y", "4j", 0.5, 0, 0.3588], ["Au", "4h", 0, 0.1824, 0.5], ["Au", "8l", 0, 0.3079, 0.3213]], "relaxed_in": "r²SCAN", "starting_structure": "a calculated one from the Alexandria database"}, "values": {"unscreened_plasma_energy_of_free_electrons_eV": 3.89, "least_unscreened_plasma_energy_over_polarisations_eV": 3.33, "polarisation_of_plasmon_and_onset": "along a", "lowest_plasmon_eV": 10.35, "interband_onset_eV": null, "reflectance_percent": {"450 nm": 43, "550 nm": 43, "633 nm": 54, "650 nm": 55}, "permittivity_at_633_nm": {"ε1": -4.4, "ε2": 11}, "interband_ε2": {"0.5 eV": 69, "0.75 eV": 43, "1 eV": 31, "1.25 eV": 27, "1.5 eV": 16, "2 eV": 10, "3 eV": 9.3, "5 eV": 7.0}, "plasmonic_quality_−ε1/ε2_at_633_nm": 0.39, "colour_CIELAB": {"L*": 73, "a*": 5, "b*": 2, "C*": 6}, "sunlight_absorbed_by_an_opaque_piece_percent": 42, "daylight_through_a_10_nm_film_percent": 39, "width_of_hyperbolic_range_eV": 0.0, "absorption_of_a_small_sphere_in_water_um2_per_um3": {"400 to 700 nm": 23, "700 to 1350 nm": 6.8}, "mean_interband_ε2_from_800_to_2500_nm": 34}, "ground_state": {"method": "r²SCAN", "program": "dft", "energy_above_hull_meV_per_atom": 84, "magnetic_order": "none"}, "notes_on_the_results": {"notes": ["The free electrons' plasma energy is 3.89 eV (4.5 along a, 3.8 along b and 3.3 along c). The plasmon is given for light polarised along a, where the crystal conducts best. That polarisation's ε₁ first rises through zero at 2.20 eV, but with an ε₂ of 8.0 that is too damped to count as a plasmon. The lowest zero that is sharp, or has little loss, is the plasmon at 10.35 eV.", "For light polarised along a, the ε₂ of the transitions between bands is already over 1 at 0.3 eV, the lowest energy that is looked at, so no onset is given. A clear window, in which it stays under 1 just above the plasmon, is looked for only where the plasmon lies under 5 eV.", "At 633 nm, depending on the polarisation, it reflects 52% along a, 54% along b and 55% along c, a contrast of 3 points.", "The absorption of a small sphere of it in water has no strong, clear peak between 0.5 and 5 eV, but rises to 64 μm² per μm³ by 5 eV. The sphere's plasmon needs ε₁ near −3.5 and a small ε₂.", "From 2.17 eV to 2.91 eV, ε₁ is negative for one polarisation and positive for another, and that is the widest of several such stretches. But to count as hyperbolic it has to be larger in size than ε₂ in both, and no such range is 0.05 eV wide. Within that stretch it comes nearest at 2.49 eV, where ε is 1.5 + 8.6i along a, −1.9 + 11i along b and 0.27 + 12i along c."]}, "run_times": {"this_property": ["r²SCAN single point with independent-particle optics (9 atoms, 288 k-points, 144-point k-mesh for the optics, 156 bands, k·p interpolation between the k-points): 2.6 min on 4 vCPUs (Intel Xeon)."]}}